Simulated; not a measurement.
{"formula": "IrSbSe", "space_group": "P2_13", "property": "point defect", "of": {"defect": "Br on Se's site"}, "method": {"name": "DD-RSH-CAM supercell at one k-point, with the atoms held where r²SCAN left them after a search in PBEsol, and corrected for its size", "program": "VASP 6.6.1, with our DFT code for the band gap and the permittivities, and pydefect 0.10.1 for the correction", "known_error": "Seventeen donors' levels were 0.19 eV from measured ones on average, but the six deeper than 0.1 eV were 0.4 off and the worst 1.7."}, "notes": ["Charges from +1 to −1 were calculated, in a supercell of 48 atoms whose images lie 10.8 Å apart. There, at one mean-value k-point, away from Γ, VASP relaxed eight defect structures with PBEsol, and then, with r²SCAN, the best at each charge that the defect held. A relaxation stops, often at its first step in the second functional, once it is predicted to gain under 4 meV more in the first or 8 meV in the second, and that gain is counted. One that runs out of steps may have up to 50 meV left. The size correction (after Kumagai and Oba) uses a static permittivity of 20.", "Only the nearest neighbours are listed, so longer bonds may be left out.", "A shallow level's depth isn't the hybrid's own, since the model takes its mass and permittivity from the study in r²SCAN.", "The remaining notes are on the crystal's structure and ground state.", "The gap in r²SCAN is typically 20 to 30% too narrow, by our tests."], "caution": "Some of these results are doubtful; see the notes after them.", "values": {"host_band_gap_eV": 1.71, "stable_charges": [1, 0], "further_charges_may_be_stable": true, "transition_levels": [{"charges": "+1/0", "above_valence_band_eV": 1.67, "below_conduction_band_eV": 0.04, "kind": "shallow donor"}]}, "structure": {"cell": {"a": 6.229}, "sites": [["Ir", "4a", 0.254, 0.254, 0.254], ["Sb", "4a", 0.626, 0.626, 0.626], ["Se", "4a", 0.8703, 0.8703, 0.8703]], "relaxed_in": "r²SCAN", "starting_structure": "a calculated one from the Materials Project"}, "ground_state": {"method": "r²SCAN", "program": "our DFT code", "energy_above_hull_meV_per_atom": 0, "magnetic_order": "none"}, "notes_on_the_results": {"notes": ["VASP then ran DD-RSH-CAM on two of the defect's structures and on the perfect cell, with the atoms held. Those are the states that were stable in r²SCAN or might become so, and the hybrid hasn't tested any other charge. The valence-band top is the perfect cell's highest level, moved by r²SCAN's step from its k-point to the true top, and the gap of 1.7 eV is DD-RSH-CAM's by our DFT code. These values leave out spin–orbit coupling, which narrows the ground state's gap by 0.07 eV. DD-RSH-CAM's share of exact exchange falls from 100% at short range to 6% at long range, which is the inverse of the crystal's electronic permittivity, and is half way between at 0.4 Å. Where a band edge is made of d levels whose shell isn't full, DD-RSH-CAM's gap can be far too wide: by 1 to 3 eV in the monoxides from MnO to NiO (Liu et al., 2020, J. Phys.: Condens. Matter 32, 015502). In our tests it is 0.7 eV too wide in TiO₂, whose shell is empty, and in LiCoO₂, whose cobalt has no moment, it is 6.5 eV where HSE06 gives 4.2.", "As the Fermi level rises through the gap, the defect's charge goes from +1 to 0. (+1/0) is shallow: no deeper state of its electron was found, and a hydrogen-like model with a calculated band mass of 1.2 free-electron masses binds it by roughly 0.04 eV. No negative state was found to be stable in the gap.", "Counting from the valence-band top, the study from r²SCAN's energies, in HSE06's gap of 1.9 eV, has (+1/0) shallow, about 0.04 eV from the conduction-band bottom by a hydrogen-like model.", "At a charge of +1, it has 3 Ir at 2.62 Å and 1 Sb at 2.77 Å, where Se had 3 Ir at 2.57 Å and 1 Sb at 2.64 Å.", "In DD-RSH-CAM some of the charge is in a band at a charge of 0, so that state is left out.", "This method can miss carriers that trap themselves on low-spin Co in its oxides, so it may miss one on Ir here, and a shallow level may in truth be deep. At a charge of −1 the extra electrons spread widely from each of the search's usual starting structures that settled in PBEsol, whose conduction band lies too low. A DX centre isn't ruled out.", "These further numbers aren't settled. A state at a charge of 0 isn't counted, since some of the charge is in a band. If it is counted, then by DD-RSH-CAM's own states, at +1 and 0, (+1/0) lies 0.15 eV below the conduction-band bottom. The energy of so spread an electron depends on the cell. At its one k-point, the perfect crystal's lowest empty level lies 0.17 eV above the conduction-band bottom, and the electron gains up to 0.12 eV by exchange with itself.", "Another form of this crystal is 2 meV per atom lower, so this one may be unstable to a distortion that this supercell can't hold."]}, "run_times": {"this_property": ["Our DFT code, r²SCAN DFPT permittivity and Born charges with their ground state (12 atoms, 54 k-points, further k-points of its own for the field's response): 28 s on 16 vCPUs (AMD EPYC).", "Our DFT code, RPA@r²SCAN dielectric matrix at one q-point with its ground state (12 atoms, 4 k-points, 1,008 empty bands, 150 eV screening cutoff): 23 s on 16 vCPUs (AMD EPYC).", "Our DFT code, DD-RSH-CAM single point (12 atoms, 54 k-points): 66 s on 16 vCPUs (AMD EPYC).", "Our DFT code, DD-RSH-CAM's screened stand-in single point with band energies (12 atoms, 54 k-points, bands at 4 k-points): 2.0 min on 16 vCPUs (AMD EPYC).", "Our DFT code, r²SCAN single point (12 atoms, 54 k-points): 10 s on 4 vCPUs (AMD EPYC).", "Our DFT code, HSE06 single point with band energies (12 atoms, 54 k-points, bands at 4 k-points): 95 s on 16 vCPUs (AMD EPYC).", "Our DFT code, r²SCAN single point with band energies (12 atoms, 5×5×5 k-mesh, bands at 4 k-points): 13 s on 4 vCPUs (AMD EPYC).", "Our DFT code, r²SCAN DFPT Γ-point phonons, permittivity and Born charges with their ground state (12 atoms, 54 k-points, further k-points of its own for the field's response): 41 s on 16 vCPUs (AMD EPYC).", "pydefect, finite-size charge corrections, 9 runs: 2 to 3 s each on 4 vCPUs, summing to 19 s.", "Its runs, timed or not, include those on the perfect crystal, and the semilocal search for the defect's structures."]}}